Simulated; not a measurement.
{"property": "XPS core-level shifts at a defect", "host": "wurtzite GaN", "formula": "GaN", "space_group": "P6_3mc", "defect": "Cd on a site of Ga next to a vacancy of N", "symbol": "Cd_Ga–v_N(0)", "charge": 0, "series": ["Core-level shifts of Cd in wurtzite GaN", "Core-level shifts of the host's atoms around a guest on a site of Ga next to a vacancy of N in wurtzite GaN"], "method": "Every value is calculated by DFT, and not measured, in the plane-wave PAW program VASP 6.6.1. The cell has 156 sites, on a lattice from r²SCAN in our DFT code, with one mean-value k-point, a cutoff of 410 eV, a finer grid for the density than usual and the PAW files Cd, Ga_d_GW and N. The start is the lowest state of this charge in an earlier search of many sites, shapes and spins, in r²SCAN and HSE06. Its relaxation is in the meta-GGA r²SCAN, as a closed shell. That state's bonds, charges and core levels are used to choose at most three atoms, within 5.5 Å of the defect. On that structure, r²SCAN, the screened hybrid HSE06 and the GGA PBEsol give each one's binding energy as the difference of two total energies (ΔSCF), without and with a whole core hole. Its electron leaves the cell, the valence electrons relax, and the atoms and the other core electrons are held. The hole has no spin, and there is no spin–orbit coupling. Such an energy holds a constant of the PAW file, so only its shift is given, from a reference in the same supercell. Our own code aligns each cell with the perfect one by its far atoms' core levels, and takes out the potential of a charged defect's images, as Kumagai and Oba's point charges (Phys. Rev. B 89, 195205) in the crystal's calculated static permittivity. Bader charges are from critic2, with the smooth valence density summed in the whole density's basins, so they can differ from all-electron ones. The warm-ups start from neutral atoms' density, which in a charged cell draws a harmless warning from VASP's mixer (BRMIX).", "definitions": "A positive shift is to a higher binding energy. It's that between two peaks of one sample, with one Fermi level, in the limit of few defects. A defect that moves the Fermi level also moves all the peaks together, which isn't counted. A charged defect's own potential is counted, with no screening by free carriers or by a nearby defect of the other sign. The initial-state part is from the Kohn–Sham core level in the ground state, and the screening part is the rest, which is negative where the electrons screen the hole better than at the reference. The final state is the one that an SCF with a closed shell reached, and there are no satellites, widths or intensities. Few atoms lie beside a dilute defect, so a shift doesn't show that its peak could be seen. A small v is a vacancy.", "lab_check": "This method missed its lab check, whose mark was a mean miss of 25%. On 36 shifts of a host's atom with one or two known bonds changed, r²SCAN's mean miss was 0.63 eV, or 56% of the measured shifts' mean size (59% in HSE06 and 52% in PBEsol). Of the 34 that were measured at 0.3 eV or more, it gave 33 the right sign and 1 almost no shift, but it gave the smaller shift of Si–H in silicon the wrong sign. All are lines of O, C, Si, Ge or As, so no metal's line was checked, and none was measured at a lone defect in a bulk crystal. They are of the same bond at a surface, at an interface or in a film, where its strain, screening and charge differ. Our shift was too large in 13 of the 14 where our defect was charged (mostly O–H), and too small in 15 of the 22 where it was neutral. On 6 shifts between two forms of a guest, mostly in heavily doped or implanted samples, r²SCAN's mean miss was 2.55 eV (89%), with every sign right. Most of that miss is from two shifts in SiO₂ between forms of opposite charge, which it made about 2.5 times too large.", "known_error": "In our tests in r²SCAN, a cell about twice as large moved 35 shifts at 16 charged defects by a mean 0.02 eV (1.5% of their mean size) and at most 0.08, and 12 shifts at 6 neutral ones by a mean 0.04 eV (6%) and at most 0.15, at a deep defect in silicon. A cutoff of 600 eV with harder PAW files for the light elements moved 20 shifts by a mean 0.01 eV (0.7%). Like atoms' core levels in the perfect cells differ by up to 0.04 eV, and mostly by under 0.01, so a shift of under 0.1 eV means little. Searching 61 defects again, with three times the random moves, found a lower state at 7 of their 183 stable charges (4%).", "notes": ["Any electrons in the empty site are counted in its neighbours' Bader charges, and can be shared out unevenly among like atoms, so only their sum is reliable."], "lines": [{"line": "Cd 3d", "atom": "Cd1", "which": "the defect's own Cd", "neighbours_in_r²SCAN": "3 N at 2.24 Å and 3 Ga at 2.84 to 2.87 Å", "Bader_charge_in_r²SCAN_e": 0.61, "against": "the line of Cd_Ga(-1) in the same crystal", "shift_eV": {"r²SCAN": 1.11, "HSE06": 1.12, "PBEsol": 1.03}, "agreement_between_methods": "The three methods agree on the sign. They span 0.09 eV, or 8% of their mean size.", "parts_in_r²SCAN_eV": {"initial_state": 1.48, "screening": -0.37}, "alignment_and_images_included_in_r²SCAN_eV": 0.29, "reference_sites_in_r²SCAN": [{"neighbours": "4 N at 2.18 Å", "Bader_charge_e": 0.98}]}, {"line": "N 1s", "atom": "N5", "which": "the N whose bonds the defect changes most, or one of several such, which is on or near a site of its own, 2.2 Å from the nearest part of the defect", "neighbours_in_r²SCAN": "3 Ga at 1.90 to 1.91 Å and 1 Cd at 2.24 Å", "Bader_charge_in_r²SCAN_e": -1.58, "against": "the line of N in the perfect crystal", "shift_eV": {"r²SCAN": -0.67, "HSE06": -0.69, "PBEsol": -0.62}, "agreement_between_methods": "The three methods agree on the sign. They span 0.07 eV, or 11% of their mean size.", "parts_in_r²SCAN_eV": {"initial_state": -0.56, "screening": -0.11}, "alignment_and_images_included_in_r²SCAN_eV": -0.05, "reference_sites_in_r²SCAN": [{"neighbours": "4 Ga at 1.95 Å", "Bader_charge_e": -1.61}]}, {"line": "Ga 2p", "atom": "Ga2", "which": "the Ga whose bonds the defect changes most, or one of several such, which is on or near a site of its own, 2.0 Å from the nearest part of the defect", "neighbours_in_r²SCAN": "3 N at 1.93 to 1.94 Å", "Bader_charge_in_r²SCAN_e": 1.3, "against": "the line of Ga in the perfect crystal", "shift_eV": {"r²SCAN": 0.31, "HSE06": 0.39, "PBEsol": 0.29}, "agreement_between_methods": "The three methods agree on the sign. They span 0.10 eV, or 30% of their mean size.", "parts_in_r²SCAN_eV": {"initial_state": 0.67, "screening": -0.36}, "alignment_and_images_included_in_r²SCAN_eV": -0.05, "reference_sites_in_r²SCAN": [{"neighbours": "4 N at 1.95 Å", "Bader_charge_e": 1.61}]}], "structure_in_r²SCAN": {"shape": "One Cd lies 0.45 Å from a 4-fold site of Ga, with 3 N at 2.24 Å and 3 Ga at 2.84 to 2.87 Å. A 4-fold site of N is empty, 1.50 Å from the Cd.", "largest_force_eV_per_Å": 0.02, "triplet_above_the_closed_shell_at_this_structure_and_k_point_eV": 2.87, "nearest_and_most_shifted_atoms": {"columns": "atom, x, y and z (Å from the defect's middle), Bader charge (e), and initial-state shift (eV; Cd 3d, Ga 2p and N 1s) from its own site in the perfect crystal, or for one of the defect's own atoms from its reference", "rows": ["Cd1 0.000 -0.708 0.247 +0.61 +1.48", "Ga2 -1.611 1.626 0.405 +1.30 +0.67", "Ga3 1.615 1.625 0.410 +1.30 +0.67", "Ga4 0.000 0.692 -2.259 +1.33 +0.72", "N5 -1.689 -2.073 -0.297 -1.58 -0.56", "N6 1.692 -2.073 -0.297 -1.58 -0.55", "N7 0.000 -1.095 2.456 -1.57 -0.52", "N8 0.000 -1.147 -2.838 -1.59 +0.16", "Ga9 0.000 0.711 3.040 +1.61 -0.14", "N10 1.581 3.442 -0.246 -1.60 +0.24", "N11 -1.583 3.446 -0.245 -1.60 +0.24", "N12 -1.587 1.621 -2.825 -1.60 +0.27", "N13 1.588 1.620 -2.828 -1.60 +0.27", "N14 -1.584 1.630 2.346 -1.60 +0.18", "N15 1.585 1.631 2.350 -1.60 +0.18", "N16 -3.181 0.703 -0.250 -1.60 +0.17"]}, "references": {"Cd_Ga(-1)": "One Cd lies on a 4-fold site of Ga, with 4 N at 2.18 Å."}, "primitive_cell_Å": ["3.1839 0.0000 0.0000", "-1.5920 2.7574 0.0000", "0.0000 0.0000 5.1846"], "supercell_matrix": [[3, -1, 1], [-2, -3, 2], [1, -2, -2]], "nearest_image_Å": 12.6}, "run_times": ["r²SCAN relaxation in VASP, with core levels and a triplet's single point, 2 runs (155 to 156 atoms): 1,281 to 1,542 s each on 16 vCPUs (AMD EPYC).", "r²SCAN relaxation of the perfect cell in VASP, with core levels (156 atoms): 701 s on 16 vCPUs (AMD EPYC).", "r²SCAN single point in VASP, and its Bader charges in critic2, 3 runs (155 to 156 atoms): 543 to 605 s each on 16 vCPUs (AMD EPYC, Intel Xeon).", "r²SCAN single points without a core hole and with each, in VASP, from a semilocal warm-up, 4 runs (155 to 156 atoms): 727 to 2,375 s each on 16 vCPUs (AMD EPYC).", "HSE06 single point without a core hole, in VASP, from a semilocal warm-up, 3 runs (155 to 156 atoms): 2,176 to 3,015 s each on 16 vCPUs (AMD EPYC, Intel Xeon).", "HSE06 single point with a core hole, in VASP, from a semilocal warm-up, 6 runs (155 to 156 atoms): 1,786 to 3,420 s each on 16 vCPUs (AMD EPYC, Intel Xeon).", "PBEsol single points without a core hole and with each, in VASP, from a semilocal warm-up, 4 runs (155 to 156 atoms): 472 to 920 s each on 16 vCPUs (AMD EPYC, Intel Xeon).", "PBEsol single point without a core hole, in VASP, from a semilocal warm-up (156 atoms): 181 s on 16 vCPUs (Intel Xeon)."]}